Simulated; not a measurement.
{"formula": "PrRu4P12", "space_group": "Im-3", "property": "the elastic constants, and the bulk, shear and Young's moduli", "method": {"name": "small strains, starting from the crystal as relaxed in vdW-DF3-opt2", "program": "VASP 6.6.1", "run_in": "vdW-DF3-opt2", "as_run": ["VASP strained the relaxed crystal, in vdW-DF3-opt2."], "in_general": "The cell is strained slightly along each independent direction, its atoms are relaxed, and the elastic constants are read from the stresses, in the ground state's own method and magnetic order. The moduli are Hill's means for a dense polycrystal at 0 K. They say how a perfect crystal gives at first, and nothing of when it yields or breaks. Our DFT code, VASP or ABINIT gives the forces and stresses, and our own scripts fit the constants to them. Outside our DFT code they also relax the atoms, and they correct VASP's stress for its cutoff.", "caveats": ["Our PAW files hold the 4f electrons of Pr in the core, as those of a trivalent ion, so its 4f moments and levels are left out unless a method treats that shell by name."]}, "notes": ["VASP strained the relaxed crystal, in vdW-DF3-opt2."], "structure": {"cell": {"a": 8.081}, "sites": [["Pr", "2a", 0, 0, 0], ["Ru", "8c", 0.25, 0.25, 0.25], ["P", "24g", 0, 0.1443, 0.3572]], "relaxed_in": "vdW-DF3-opt2", "starting_structure": "a calculated one from the Materials Project"}, "values": {"bulk_modulus_in_GPa": 168, "shear_modulus_in_GPa": 103, "Young's_modulus_in_GPa": 256}, "notes_on_the_results": {"notes": ["Elastic constants in GPa (atoms relaxed under strains of about 2%): C₁₁ = 304, C₁₂ = 99.8, C₄₄ = 103.", "A polycrystal, by Hill's mean: bulk modulus 168 GPa, shear modulus 103 GPa, Young's modulus 256 GPa, Poisson's ratio 0.25."]}, "run_times": {"this_calculation": ["The learned potential PET-OMat, finite-difference Hessian to precondition DFT's relaxation, 2 runs (17 atoms): 16 s each on 4 vCPUs (AMD EPYC).", "VASP, vdW-DF3-opt2 relaxation in a fixed cell for the elastic constants, 2 runs (17 atoms, 9×9×9 k-mesh): 13 min (3 steps) and 18 min (4 steps) on 32 vCPUs.", "Together these used 16 vCPU-hours."]}}